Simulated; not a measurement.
{"formula": "MoMnRhGe", "space_group": "F-43m", "property": "plasma frequency and Fermi velocity", "method": {"name": "r²SCAN", "program": "The DFT code and BoltzTraP2 26.3.1", "known_error": "In our tests on 28 metals, its plasma frequencies missed the measured ones by 13% in the median and were mostly too high, most of all in the magnets Fe and FeSn, at 1.7 and 2.6 times the measured."}, "notes": ["BoltzTraP2 interpolated the bands from 120 irreducible k-points. The sums over the Fermi surface are at 300 K, without spin–orbit coupling. The plasma frequency is Drude's, unscreened. All electrons are taken to have one mean free path λ, which isn't calculated. Correlations that make electrons heavier are left out.", "These are the figures of the magnetic order that is given, and can change much with that order.", "The remaining notes are on the crystal's structure and ground state.", "r²SCAN can give a metal moments that are too large, or that the real one lacks, and can choose the wrong order."], "values": {"plasma_frequency_eV": 2.61, "rms_fermi_velocity_1e5_m_per_s": 2.85, "resistivity_times_mean_free_path_1e-16_ohm_m2": 24.6, "spin_polarisation_of_current_percent": 30}, "structure": {"cell": {"a": 6.075}, "sites": [["Mo", "4a", 0, 0, 0], ["Mn", "4c", 0.25, 0.25, 0.25], ["Rh", "4b", 0.5, 0.5, 0.5], ["Ge", "4d", 0.75, 0.75, 0.75]], "relaxed_in": "r²SCAN", "starting_structure": "a calculated one from the Alexandria database"}, "ground_state": {"method": "r²SCAN", "program": "dft", "energy_above_hull_meV_per_atom": 110, "magnetic_order": "ferrimagnetic"}, "notes_on_the_results": {"notes": ["The mean plasma frequency is 2.10 eV for the majority spin and 1.54 eV for the minority spin, which add in squares. In these sums the two spins have 0.41 and 0.04 states per eV and atom, with root-mean-square velocities of 2.40 and 5.77 × 10⁵ m/s. With one relaxation time, the current's spin polarisation is 30%, in favour of the majority spin."]}, "run_times": {"this_property": ["r²SCAN single point with band energies, 3 runs (4 atoms, 16×16×16 k-mesh, spin-polarised): from 19 s (bands at 56 k-points) to 39 s (bands at 120 k-points) on 4 vCPUs, summing to 89 s.", "BoltzTraP2, band interpolation and Boltzmann transport, 2 runs (4 atoms, 8 bands): 9 s (120 irreducible k-points) and 11 s (56 irreducible k-points) on 4 vCPUs (Intel Xeon).", "Together these used 7.3 vCPU-minutes."]}}